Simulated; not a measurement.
{"formula": "LiSm2OsO6", "space_group": "P2_1/c", "property": "surface energy and band edges", "of": {"face": "(0 1 0)", "termination": "O, with O at 0.62 Å beneath it as cut"}, "method": {"name": "r²SCAN on a slab, with HSE06 for the band edges that are marked so", "program": "our DFT code", "known_error": "Magnets with a gap are untested, and on ten faces of other crystals ionisation energies were on average 0.8 eV too low in r²SCAN and 0.4 eV off in HSE06, and up to 1.7 and 1.1 too low."}, "notes": ["The slab was started in the crystal's magnetic order, and no other was tried at the face.", "The band edges are the crystal's own, and leave out the face's states in the gap.", "The moments are sizes, for each element's outermost atoms, however deep those lie. Each is within a sphere whose radius is about 0.4 of its atom's shortest bond, so a change in that bond at the face changes the value by that alone.", "The cut isn't flat, but goes round some atoms.", "The cut breaks 19.5 Sm–O (2.35 to 2.70 Å) and 9.7 Li–O (2.15 Å) bonds per nm², for the two new faces together.", "The slab's atoms weren't shaken in DFT, so any distortion that orders the orbitals at the face may have been missed. In our tests with a U on six faces whose ions have a choice of orbitals, shaking lowered two surface energies, by 12 and 23%.", "The band edges leave out the 4f levels of Sm, which may really lie in the gap and set the ionisation energy or the affinity.", "The slab is bare and stoichiometric. A learned potential (PET-OMat) chose its cut and starting positions, from which r²SCAN relaxed it, with its middle held. A reconstruction may have been missed.", "The remaining notes are on the crystal's structure and ground state.", "Sm is calculated as trivalent, with its 4f electrons held in the core, so their moment and levels are left out. Its PAW file is pslibrary's, regenerated with an added f projector that was set by agreement with VASP.", "Sm's empty 4f level may really lie below the conduction band, and narrow the gap.", "A non-collinear magnetic order, of which none was calculated, may be lower.", "With spin–orbit coupling a gap in r²SCAN is usually too narrow, so it needn't be nearer the real one than the gap without.", "The ground state's values with spin–orbit coupling are our DFT code's without it, plus the changes that VASP finds in r²SCAN, since our DFT code can't add it with our PAW files that hold 4f electrons in the core.", "The magnetic orders were compared without spin–orbit coupling, which is strong on Os, and can change which is lowest.", "r²SCAN can choose the wrong magnetic order, or give one to a crystal that really has none."], "caution": "Some of these results are doubtful; see the notes after them.", "values": {"surface_energy_J_per_m2": 1.42, "ionisation_energy_eV": 5.4, "electron_affinity_eV": 4.19, "ionisation_energy_hse06_eV": 6.3, "electron_affinity_hse06_eV": 3.88, "gap_at_face_eV": 0.7, "filled_surface_states_above_valence_top_eV": 0.5, "tensile_surface_stress_averaged_over_directions_N_per_m": 0.1, "outer_atoms_move_out_from_slab_middle_A": {"O": -0.15}, "moment_within_spheres_of_topmost_atoms_μB": {"Os": 1.17}, "their_moment_within_spheres_in_the_crystal_μB": {"Os": 1.34}}, "structure": {"cell": {"a": 5.367, "b": 5.762, "c": 9.295, "beta": 124.53}, "sites": [["Li", "2a", 0, 0, 0], ["Sm", "4e", 0.2301, 0.0739, 0.7487], ["Os", "2d", 0.5, 0, 0.5], ["O", "4e", 0.1505, 0.1835, 0.4499], ["O", "4e", 0.2669, 0.7097, 0.4442], ["O", "4e", 0.3598, 0.0347, 0.2552]], "relaxed_in": "r²SCAN", "starting_structure": "a calculated one from the Materials Project", "slab": {"atoms": 120, "thickness_A": 17.3, "surface_cell": {"a": 7.66, "b": 10.73, "gamma": 90.7}}}, "ground_state": {"method": "r²SCAN", "program": "our DFT code", "energy_above_hull_meV_per_atom": 0, "magnetic_order_without_4f_moments": "antiferromagnetic"}, "notes_on_the_results": {"notes": ["Those differ slightly, which adds to the error of any difference between the runs, and can by itself fail a check.", "The values leave out spin–orbit coupling, which takes the crystal's gap from 1.21 to 1.08 eV, and can move both band edges.", "The remaining notes are on the crystal's structure and ground state.", "The ground state's band edges weren't searched for again with spin–orbit coupling, so its gap with that may be too wide.", "Without a U, the gap in r²SCAN of a compound with moments on an open d shell can be several times too narrow."]}, "run_times": {"this_property": ["The learned potential PET-OMat, first guess at the structure, which DFT may not use (40 atoms): 9 s on 4 vCPUs (Intel Xeon).", "The learned potential PET-OMat, screening and relaxations of candidate slabs, 4 runs: from 2.2 min (at most 96 atoms, 1 face) to 9.8 min (at most 200 atoms, 9 faces) on 16 vCPUs, summing to 21 min.", "Our DFT code, r²SCAN single point, 16 runs (spin-polarised): from 21 s (40 atoms, 24 k-points) to 9.8 min (200 atoms, 4 k-points, cell with vacuum) on 16 vCPUs (AMD EPYC), summing to 41 min.", "Our DFT code, r²SCAN single point, 2 runs (spin-polarised, cell with vacuum): 15 min (120 atoms, 49 k-points) and 36 min (200 atoms, 30 k-points) on 32 vCPUs.", "Our DFT code, r²SCAN relaxation in a fixed cell, 6 runs (spin-polarised, cell with vacuum): from 97 s (80 atoms, 9 k-points, 6 steps) to 5.3 min (200 atoms, 4 k-points, 5 steps) on 16 vCPUs (AMD EPYC), summing to 21 min.", "Our DFT code, r²SCAN single point with band energies, 4 runs (spin-polarised): from 17 s (40 atoms, 16 k-points, bands at 1 k-point) to 10 min (200 atoms, 4 k-points, bands at 14 k-points, cell with vacuum) on 16 vCPUs (AMD EPYC), summing to 23 min.", "Our DFT code, HSE06 single point with band energies (40 atoms, 16 k-points, bands at 1 k-point, spin-polarised): 6.8 min on 32 vCPUs (AMD EPYC).", "Our DFT code, HSE06 single point, 3 runs (spin-polarised, cell with vacuum): from 50 min (80 atoms, 4 k-points) to 2.1 h (120 atoms, 4 k-points) on 32 vCPUs (AMD EPYC), summing to 4.5 h.", "Our DFT code, r²SCAN single point, with its SCF unconverged (120 atoms, 9 k-points, spin-polarised, cell with vacuum): 30 min on 16 vCPUs (AMD EPYC).", "Our DFT code, r²SCAN single point (120 atoms, 9 k-points, spin-polarised, cell with vacuum): 58 min on 32 vCPUs (AMD EPYC).", "Together these used 244 vCPU-hours.", "These runs were for 6 cuts of its faces together."]}}